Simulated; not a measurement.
{"formula": "Mn4SnH2Si4B2O18", "space_group": "P-1", "property": "effective masses", "method": {"name": "r²SCAN+U without spin–orbit coupling or phonons, as the bare bands' conductivity masses, averaged over each edge's carriers at 300 K", "program": "The DFT code and BoltzTraP2 26.3.1"}, "notes": ["A carrier's mass is the harmonic mean over directions.", "The distance to the next band is the least at one k-point, among the states within 0.1 eV of the edge.", "A density-of-states mass is that of one band with both spins which would hold as many carriers.", "The moments are held in their order, which a real crystal may have lost at 300 K. Another order, even of nearly the same energy, can halve or double a heavy mass.", "These masses can depend strongly on the U, and with the same U two codes differed by a quarter in one of our tests. Real carriers in such a crystal may hop as small polarons, which are left out.", "Coordinates of k are in the reciprocal axes of the conventional cell.", "The remaining notes are on the crystal's structure and ground state.", "In our tests on oxides of divalent Mn or Ni, the gap in r²SCAN with a U was mostly too narrow, by up to 1.8 eV.", "r²SCAN+U can choose the wrong magnetic order, or give one to a crystal that really has none."], "caution": "Some of these results are doubtful; see the notes after them.", "values": {"electron_mass_mₑ": 0.53, "electron_masses_by_direction_mₑ": {"at 13° from the normal to the ab plane": 0.52, "at 13° from b": 0.53, "at 14° from a": 0.56}, "electron_density_of_states_mass_mₑ": 0.42, "effective_density_of_conduction_states_at_300_K_per_cm3": 6.8e+18, "conduction_bottom_at": "Γ", "distance_to_the_next_conduction_band_of_its_spin_eV": 1.56, "distance_to_the_conduction_bottom_of_the_other_spin_eV": 0.02, "hole_mass_mₑ": 9.6, "hole_masses_by_direction_mₑ": {"at 19° from the normal to the bc plane": 5.0, "at 18° from [11−1]": 15, "at 19° from c": 21}, "hole_density_of_states_mass_mₑ": 6.3, "effective_density_of_valence_states_at_300_K_per_cm3": 3.9e+20, "valence_top_at": "near k = (0.56, 0.11, 0.47)", "distance_to_the_next_valence_band_of_its_spin_eV": 0.0, "distance_to_the_valence_top_of_the_other_spin_eV": 0.09}, "structure": {"cell": {"a": 6.99, "b": 7.37, "c": 7.678, "alpha": 78.27, "beta": 62.97, "gamma": 76.93}, "sites": [["Mn", "2i", 0.0415, 0.2878, 0.2638], ["Mn", "2i", 0.4547, 0.7234, 0.7357], ["Sn", "1a", 0, 0, 0], ["H", "2i", 0.3291, 0.9516, 0.3412], ["Si", "2i", 0.246, 0.6743, 0.2226], ["Si", "2i", 0.3168, 0.3269, 0.7572], ["B", "2i", 0.1795, 0.1239, 0.5686], ["O", "2i", 0.0239, 0.7472, 0.4101], ["O", "2i", 0.1464, 0.9571, 0.709], ["O", "2i", 0.1574, 0.2204, 0.963], ["O", "2i", 0.2495, 0.55, 0.734], ["O", "2i", 0.2507, 0.8052, 0.0223], ["O", "2i", 0.2824, 0.4552, 0.2065], ["O", "2i", 0.2815, 0.0839, 0.3606], ["O", "2i", 0.3332, 0.2291, 0.5765], ["O", "2i", 0.4354, 0.7254, 0.2639]], "relaxed_in": "r²SCAN+U (U = 1.7 eV on Mn)", "starting_structure": "a measured one from the Crystallography Open Database"}, "ground_state": {"method": "r²SCAN+U", "program": "dft", "energy_above_hull_meV_per_atom": 0, "magnetic_order": "ferrimagnetic"}, "notes_on_the_results": {"notes": ["HSE06 puts the valence top at zone-boundary point k = (0.5, 0, 0.5), so the holes' masses may differ from these.", "The remaining notes are on the crystal's structure and ground state.", "Its opposed Mn moments are equal, as in an antiferromagnet, and it counts as ferrimagnetic only because no symmetry relates their sites."], "on_the_method": {"known_error": "We have no test on magnets or on bands as narrow as its holes', whose masses depend strongly on the functional and the U, and whose real carriers often hop as small polarons."}}, "run_times": {"this_property": ["r²SCAN+U single point with band energies, 6 runs (31 atoms, 120 k-points, spin-polarised): from 28 s (bands at 1 k-point) to 2.1 min (bands at 320 k-points) on 16 vCPUs (AMD EPYC), summing to 7.4 min.", "BoltzTraP2, band interpolation and Boltzmann transport (31 atoms, 10 bands, 531 irreducible k-points): 9 s on 4 vCPUs (Intel Xeon).", "Together these used 2.0 vCPU-hours."]}}